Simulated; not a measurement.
{"formula": "Cs3VO(CO3)(O2)2", "space_group": "Cm", "property": "electric field gradients and quadrupole couplings", "method": {"name": "r²SCAN", "program": "dft", "known_error": "In our tests on 74 crystals, 83 quadrupole couplings of various elements lay typically 10% from the measured ones, and within 25% four times in five, though small ones can be far off."}, "notes": ["The gradients are for atoms at rest. Vzz is the tensor's principal value of largest size. A coupling is the size of eQVzz/h, for the isotope's tabulated quadrupole moment Q (Stone, IAEA, INDC(NDS)-0833, 2021). A site's number counts its element's sites in the structure's order.", "The remaining notes are on the crystal's structure and ground state.", "In a chromate or an alkali metal's vanadate, the gap in r²SCAN can be too wide, as four were by 15 to 23% in our tests."], "caution": "Some of these results are doubtful; see the notes after them.", "structure": {"cell": {"a": 9.45, "b": 10.113, "c": 6.18, "beta": 123.3}, "sites": [["Cs", "2a", 0, 0, 0], ["Cs", "4b", 0.0321, 0.2808, 0.5468], ["V", "2a", 0.4038, 0, 0.9144], ["C", "2a", 0.7264, 0, 0.2418], ["O", "2a", 0.3001, 0, 0.6001], ["O", "2a", 0.634, 0, 0.3353], ["O", "2a", 0.6404, 0, 0.9857], ["O", "2a", 0.8855, 0, 0.3765], ["O", "4b", 0.2978, 0.127, -0.003], ["O", "4b", 0.4258, 0.1896, 0.9728]], "relaxed_in": "r²SCAN", "starting_structure": "a measured one from the Crystallography Open Database"}, "values": {"sites": {"Cs1": {"Vzz_1e21_V_per_m2": -6.18, "asymmetry": 0.35, "isotope": "133Cs", "quadrupole_coupling_size_MHz": 0.513, "highest_NQR_line_MHz": 0.109}, "Cs2": {"Vzz_1e21_V_per_m2": -8.74, "asymmetry": 0.96, "isotope": "133Cs", "quadrupole_coupling_size_MHz": 0.725, "highest_NQR_line_MHz": 0.14}, "V": {"Vzz_1e21_V_per_m2": 4.72, "asymmetry": 0.48, "Vzz_axis": "at 31° to its shortest bond (to O)", "isotope": "51V", "quadrupole_coupling_size_MHz": 5.94, "highest_NQR_line_MHz": 1.24}, "C": {"Vzz_1e21_V_per_m2": 2.79, "asymmetry": 0.44}, "O1": {"Vzz_1e21_V_per_m2": -1.22, "asymmetry": 0.01, "isotope": "17O", "quadrupole_coupling_size_MHz": 0.754, "highest_NQR_line_MHz": 0.226}, "O2": {"Vzz_1e21_V_per_m2": 10.9, "asymmetry": 0.6, "isotope": "17O", "quadrupole_coupling_size_MHz": 6.73, "highest_NQR_line_MHz": 1.9}, "O3": {"Vzz_1e21_V_per_m2": 10.8, "asymmetry": 0.05, "isotope": "17O", "quadrupole_coupling_size_MHz": 6.7, "highest_NQR_line_MHz": 2.01}, "O4": {"Vzz_1e21_V_per_m2": -11.8, "asymmetry": 0.83, "isotope": "17O", "quadrupole_coupling_size_MHz": 7.33, "highest_NQR_line_MHz": 2.0}, "O5": {"Vzz_1e21_V_per_m2": 25.7, "asymmetry": 0.59, "isotope": "17O", "quadrupole_coupling_size_MHz": 15.9, "highest_NQR_line_MHz": 4.51}, "O6": {"Vzz_1e21_V_per_m2": 28.1, "asymmetry": 0.56, "isotope": "17O", "quadrupole_coupling_size_MHz": 17.4, "highest_NQR_line_MHz": 4.95}}}, "ground_state": {"method": "r²SCAN", "program": "dft", "energy_above_hull_meV_per_atom": 48, "magnetic_order": "none"}, "notes_on_the_results": {"notes": ["By Löwdin's projections, V's d orbitals hold 3.27 electrons, and dxy + dx²−y² − (dxz + dyz)/2 − dz² is +0.09, with z along the axis of Vzz. These counts move charge from anions to cations, so they compare only between sites with like neighbours, and to about 0.03 electron. A positive imbalance makes Vzz more positive, but uneven p orbitals, which aren't counted, often outweigh it.", "Where the asymmetry is near 1, Vzz's sign and axis say little."]}, "run_times": {"this_property": ["r²SCAN single point with electric field gradients (13 atoms, 150 k-points): 22 s on 4 vCPUs (AMD EPYC).", "r²SCAN single point (13 atoms, 150 k-points): 34 s on 4 vCPUs (AMD EPYC).", "Together these used 3.7 vCPU-minutes."]}}